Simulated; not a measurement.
{"material": "amorphous SiO₂/largely crystalline HfO₂ with an oxide layer of 50% B and 50% Ce", "family": "dipole layers between amorphous silica and largely crystalline hafnia", "design": {"dopant": "B", "codopant": "Ce", "share": 50}, "added_cations_1e14_per_cm2": {"B": 3.63, "Ce": 3.63}, "method": "Learned potentials made this structure. NEP89 quenched the two films, and PET-MAD relaxed them, and then, with every mass set to 25 u, melted the middle of the stack at 5000 K, held it at 3200 K for 4.5 ps, cooled it to 1400 K in 9 ps and then to 100 K, and relaxed it. r²SCAN at 500 eV (PAW, Γ point, dipole correction) then relaxed it for up to 12 steps, towards 0.12 eV/Å. Atoms tagged 0 stayed where the potentials put them, and those tagged 2 moved as one body. The undoped stacks' and crystalline oxides' values were calculated beforehand in the DFT code, with the same PAW files. A threshold shift is the vacuum step of a blank, which is the same stack with a layer of HfO₂, less this stack's.", "check_against_measurements": "This method missed its check: for six elements, differences between mean shifts were 0.32 V off, where 0.25 was allowed and predicting no change gives 0.44. That supports a large change's direction, and not its size. The other quantities are unchecked. No measured shift was compared for B. No measured shift was compared for Ce.", "limits": "There is no silicon channel, gate metal or fixed charge, and the layer was put at the interface by hand. The potentials have no explicit long-range electrostatics. PET-MAD's energies favour large dipoles more than r²SCAN's do, so it probably exaggerates differences between layers. The slab's free faces can set its gap. The melt's height is fixed by an assumed volume for each oxide, which the added thickness mostly repeats.", "note": "This is one small glass. Its step scatters from glass to glass by 0.6 to 1.2 V, depending on the layer, so only the mean of many is a prediction. A state's shares are as the DFT code divides it among the atoms, and another division would give other shares.", "zero_of_the_shifts": "The blank only adds HfO₂ to HfO₂, which should shift nothing, yet its vacuum step lies 0.26 ± 0.05 V from that of the stack with no layer, for an unknown cause. So the zero of these shifts is unsure by about that much, and those from the blank were mostly more negative than the measured ones.", "threshold_shift_of_all_cells_V": {"mean": -0.518, "standard_error": 0.064, "cells": 124, "mean_from_the_stack_with_no_layer": -0.257}, "r2SCAN": {"vacuum_step_hafnia_less_silica_eV": -1.229, "slab_gap_eV": 1.662, "highest_filled_state_shares": {"Si": 0.0, "O": 0.95, "Hf": 0.05, "B": 0.0, "Ce": 0.0}, "lowest_empty_state_shares": {"Si": 0.0, "O": 0.03, "Hf": 0.0, "B": 0.0, "Ce": 0.96}, "threshold_shift_V": -0.298, "largest_force_left_eV_per_angstrom": 0.213, "dopants": {"B": {"effective_coordination_number": 2.98, "oxygen_bond_angstrom": 1.364, "share_of_its_oxygens_on_Si": 0.27, "share_of_its_oxygens_on_Hf": 0.36}, "Ce": {"effective_coordination_number": 5.11, "oxygen_bond_angstrom": 2.249, "share_of_its_oxygens_on_Si": 0.24, "share_of_its_oxygens_on_Hf": 0.57}}, "Si_O_Si_bridges": 44, "oxygens_on_one_Si": 8, "O_O_bonds": 0}, "structure_from_the_learned_potentials": {"cell_angstrom": [10.5, 10.5, 29.0], "elements": "Si Si O O Si O Si O Si Si O O O O O O Si O O Si O O Si O O O O O Si O O O O Si O O Si Si O O Si O Si Si O O Si Si O O O O O O Si O O O O O O O Si O O Si O Si Si O O Si O O O Hf Hf O Hf Hf O Hf Hf O O O O O O Hf O O O O O O O O O Hf Hf O O O Hf Hf O O O Hf O O O O Hf O Hf O O Hf Hf O Hf Hf Hf Hf O O O O O Hf O Hf O O O O O Hf O O O Hf B Ce B O O O O B O O Ce O Ce O O B O O O O O Ce", "tags": "1010111100011110001000011011000000011001111000111010100111000110000100011122122211121221221112212221211211121222212111221211212111222211212111221111111111111111111111", "positions_angstrom": [[10.464, 7.16, 14.447], [3.743, 7.962, 6.133], [8.883, 9.503, 12.642], [6.683, 7.696, 8.028], [2.715, 5.406, 14.384], [1.303, 7.819, 9.487], [5.528, 9.81, 12.091], [2.688, 5.595, 9.141], [7.82, 4.75, 7.186], [2.595, 2.684, 7.462], [5.491, 1.182, 6.299], [2.37, 1.947, 12.349], [5.638, 5.525, 12.538], [4.284, 0.197, 12.632], [5.695, 9.914, 10.476], [7.615, 5.301, 8.704], [2.109, 6.927, 8.442], [10.08, 1.79, 8.299], [6.101, 6.843, 10.389], [6.416, 6.373, 8.912], [4.412, 10.348, 8.261], [3.906, 3.559, 7.782], [4.159, 0.345, 6.725], [5.455, 8.238, 12.515], [8.906, 5.077, 16.927], [9.396, 4.462, 7.022], [4.697, 2.978, 12.623], [4.236, 1.526, 10.439], [6.806, 7.455, 6.416], [1.114, 6.364, 7.31], [6.284, 1.548, 8.796], [2.072, 2.208, 8.899], [2.573, 7.153, 5.281], [4.028, 4.717, 8.902], [5.128, 5.672, 8.25], [0.294, 3.34, 13.286], [10.469, 8.725, 9.332], [6.64, 1.864, 7.23], [7.368, 5.939, 6.16], [2.965, 9.174, 16.4], [0.761, 1.957, 12.559], [4.01, 6.073, 15.12], [9.132, 8.029, 12.049], [9.496, 8.738, 6.488], [3.752, 9.564, 5.833], [1.523, 3.654, 6.789], [3.892, 1.664, 12.028], [0.678, 1.398, 9.435], [4.408, 4.351, 10.453], [0.493, 5.216, 5.093], [0.026, 8.544, 15.237], [6.892, 3.44, 6.953], [3.106, 5.107, 12.816], [9.544, 8.254, 8.049], [1.056, 6.641, 5.718], [10.346, 7.35, 12.842], [9.478, 8.288, 10.517], [0.576, 10.245, 9.388], [3.296, 7.754, 7.697], [2.926, 1.389, 6.572], [8.011, 1.134, 6.833], [0.283, 1.819, 10.959], [4.441, 4.506, 12.075], [10.473, 7.84, 5.536], [5.292, 7.533, 5.8], [9.605, 1.288, 6.805], [10.063, 10.273, 6.423], [5.164, 0.592, 9.492], [0.107, 3.94, 6.085], [7.954, 8.522, 5.946], [10.096, 2.412, 5.696], [6.258, 6.91, 11.977], [3.5, 9.227, 19.802], [0.278, 10.218, 17.863], [2.088, 3.993, 22.09], [8.808, 0.492, 23.472], [7.001, 2.131, 18.468], [4.806, 7.498, 21.896], [3.561, 0.494, 23.482], [6.222, 2.244, 22.371], [8.475, 3.355, 18.946], [2.077, 9.151, 18.251], [2.52, 2.547, 17.679], [10.059, 3.996, 21.886], [0.969, 4.104, 18.143], [10.058, 0.495, 21.89], [4.857, 2.247, 23.848], [6.029, 9.123, 20.312], [4.807, 0.498, 21.894], [0.975, 5.744, 22.372], [0.347, 0.782, 13.614], [8.105, 10.401, 14.632], [8.833, 9.186, 20.138], [10.056, 7.495, 21.887], [2.087, 7.496, 22.092], [3.439, 2.542, 19.64], [10.105, 2.247, 23.846], [7.665, 9.245, 23.896], [7.665, 5.74, 23.901], [7.354, 9.336, 18.733], [6.222, 9.244, 22.374], [5.755, 0.381, 18.407], [8.314, 0.744, 18.992], [2.414, 2.244, 23.907], [9.911, 7.49, 19.724], [10.118, 0.312, 19.738], [3.529, 4.459, 17.908], [2.416, 9.245, 23.906], [0.818, 5.737, 20.261], [3.56, 7.494, 23.483], [7.337, 0.494, 22.08], [4.807, 4.002, 21.896], [2.087, 0.494, 22.093], [3.491, 5.789, 20.136], [0.974, 2.244, 22.375], [5.904, 2.338, 20.211], [7.428, 5.839, 18.377], [6.079, 5.818, 20.125], [10.106, 9.24, 23.846], [8.811, 7.49, 23.473], [10.104, 4.01, 19.734], [7.664, 2.242, 23.895], [4.327, 0.621, 19.751], [4.69, 7.542, 19.784], [0.973, 9.243, 22.375], [2.108, 5.799, 18.656], [7.337, 3.994, 22.081], [7.992, 9.877, 16.817], [7.007, 6.159, 16.185], [0.862, 9.215, 20.215], [7.334, 7.492, 22.088], [3.56, 3.994, 23.482], [10.106, 5.741, 23.843], [8.81, 3.991, 23.471], [1.016, 2.009, 16.334], [0.443, 2.168, 20.183], [4.857, 5.745, 23.858], [2.73, 0.627, 18.38], [2.414, 5.745, 23.902], [4.688, 4.147, 19.718], [2.392, 4.059, 15.224], [8.439, 7.611, 18.286], [4.859, 9.247, 23.852], [6.22, 5.742, 22.379], [7.664, 2.696, 15.495], [10.314, 0.165, 15.647], [8.324, 5.848, 15.95], [7.822, 7.106, 12.295], [3.389, 7.341, 18.103], [6.079, 9.367, 15.425], [1.311, 6.235, 14.612], [7.302, 9.867, 15.676], [6.789, 0.083, 12.724], [7.054, 3.662, 14.764], [0.141, 3.792, 15.381], [6.849, 2.128, 16.454], [5.208, 3.942, 15.952], [0.846, 7.392, 18.249], [8.864, 5.72, 19.827], [7.922, 10.163, 13.298], [8.996, 2.335, 15.443], [4.112, 2.346, 16.502], [6.066, 4.121, 18.116], [5.938, 7.674, 18.147], [9.186, 6.209, 14.896], [4.624, 7.994, 16.204]]}, "structure_after_r2SCAN": {"cell_angstrom": [10.5, 10.5, 29.0], "elements": "Si Si O O Si O Si O Si Si O O O O O O Si O O Si O O Si O O O O O Si O O O O Si O O Si Si O O Si O Si Si O O Si Si O O O O O O Si O O O O O O O Si O O Si O Si Si O O Si O O O Hf Hf O Hf Hf O Hf Hf O O O O O O Hf O O O O O O O O O Hf Hf O O O Hf Hf O O O Hf O O O O Hf O Hf O O Hf Hf O Hf Hf Hf Hf O O O O O Hf O Hf O O O O O Hf O O O Hf B Ce B O O O O B O O Ce O Ce O O B O O O O O Ce", "tags": "1010111100011110001000011011000000011001111000111010100111000110000100011122122211121221221112212221211211121222212111221211212111222211212111221111111111111111111111", "positions_angstrom": [[10.927, 7.027, 14.238], [3.743, 7.962, 6.133], [9.111, 8.985, 13.074], [6.683, 7.696, 8.028], [3.098, 5.221, 14.306], [1.298, 7.815, 9.482], [5.928, 9.731, 12.008], [2.7, 5.602, 9.165], [7.82, 4.75, 7.186], [2.595, 2.684, 7.462], [5.491, 1.182, 6.299], [2.624, 1.715, 12.445], [5.902, 5.392, 12.473], [4.782, 0.164, 12.685], [5.823, 9.826, 10.39], [7.615, 5.301, 8.704], [2.109, 6.927, 8.442], [10.08, 1.79, 8.299], [6.136, 6.833, 10.391], [6.416, 6.373, 8.912], [4.412, 10.348, 8.261], [3.906, 3.559, 7.782], [4.159, 0.345, 6.725], [5.886, 8.173, 12.536], [9.426, 4.913, 16.567], [9.396, 4.462, 7.022], [4.949, 2.898, 12.578], [4.305, 1.412, 10.465], [6.806, 7.455, 6.416], [1.114, 6.364, 7.31], [6.284, 1.548, 8.796], [2.072, 2.208, 8.899], [2.573, 7.153, 5.281], [4.028, 4.717, 8.902], [5.128, 5.672, 8.25], [0.622, 3.202, 13.314], [10.486, 8.746, 9.319], [6.64, 1.864, 7.23], [7.368, 5.939, 6.16], [3.755, 8.864, 16.205], [1.004, 1.832, 12.531], [4.432, 5.863, 14.976], [9.4, 7.787, 12.035], [9.496, 8.738, 6.488], [3.752, 9.564, 5.833], [1.523, 3.654, 6.789], [4.151, 1.541, 12.072], [0.714, 1.386, 9.408], [4.527, 4.277, 10.391], [0.493, 5.216, 5.093], [0.728, 8.41, 14.971], [6.892, 3.44, 6.953], [3.352, 5.01, 12.71], [9.544, 8.254, 8.049], [1.056, 6.641, 5.718], [10.75, 7.11, 12.61], [9.546, 8.441, 10.585], [0.612, 10.246, 9.312], [3.296, 7.754, 7.697], [2.926, 1.389, 6.572], [8.011, 1.134, 6.833], [0.464, 1.784, 10.962], [4.681, 4.408, 11.991], [10.473, 7.84, 5.536], [5.292, 7.533, 5.8], [9.605, 1.288, 6.805], [10.063, 10.273, 6.423], [5.223, 0.527, 9.48], [0.107, 3.94, 6.085], [7.954, 8.522, 5.946], [10.096, 2.412, 5.696], [6.531, 6.785, 11.928], [4.276, 8.926, 19.555], [0.998, 9.865, 17.638], [2.899, 3.692, 21.862], [9.619, 0.191, 23.244], [7.763, 1.868, 18.259], [5.618, 7.197, 21.669], [4.372, 0.193, 23.254], [7.033, 1.943, 22.143], [9.242, 3.142, 18.613], [2.83, 8.846, 18.003], [3.146, 2.214, 17.498], [10.87, 3.695, 21.658], [1.627, 3.87, 17.889], [10.869, 0.194, 21.662], [5.668, 1.947, 23.62], [6.814, 8.822, 20.09], [5.618, 0.197, 21.666], [1.786, 5.443, 22.144], [0.527, 0.599, 13.472], [8.36, 10.601, 14.483], [9.602, 8.916, 19.909], [10.867, 7.194, 21.659], [2.898, 7.195, 21.864], [4.205, 2.229, 19.432], [10.916, 1.946, 23.618], [8.476, 8.944, 23.668], [8.476, 5.439, 23.673], [8.117, 9.051, 18.521], [7.033, 8.943, 22.146], [6.516, 0.099, 18.22], [9.117, 0.479, 18.697], [3.226, 1.944, 23.679], [10.679, 7.211, 19.496], [10.899, 0.014, 19.504], [4.22, 4.112, 17.693], [3.227, 8.944, 23.678], [1.585, 5.434, 20.03], [4.371, 7.194, 23.256], [8.148, 0.193, 21.852], [5.618, 3.701, 21.668], [2.898, 0.194, 21.866], [4.256, 5.481, 19.916], [1.785, 1.943, 22.147], [6.703, 2.062, 19.989], [8.138, 5.561, 18.203], [6.849, 5.512, 19.924], [10.917, 8.94, 23.618], [9.622, 7.19, 23.245], [10.844, 3.728, 19.528], [8.475, 1.941, 23.667], [5.082, 0.318, 19.543], [5.448, 7.248, 19.582], [1.784, 8.943, 22.147], [2.866, 5.508, 18.432], [8.148, 3.693, 21.853], [8.629, 9.607, 16.534], [7.431, 5.921, 15.94], [1.636, 8.91, 19.988], [8.145, 7.191, 21.86], [4.371, 3.693, 23.255], [10.917, 5.441, 23.615], [9.621, 3.691, 23.243], [1.564, 1.714, 16.241], [1.221, 1.884, 19.907], [5.668, 5.444, 23.63], [3.432, 0.324, 18.199], [3.225, 5.444, 23.675], [5.43, 3.836, 19.514], [2.879, 3.853, 15.131], [9.191, 7.325, 18.064], [5.67, 8.946, 23.624], [7.031, 5.441, 22.151], [8.186, 2.423, 15.359], [10.737, -0.056, 15.522], [8.765, 5.74, 15.673], [8.13, 6.781, 12.086], [4.147, 7.026, 17.902], [6.632, 9.182, 15.261], [1.655, 5.974, 14.542], [7.799, 9.79, 15.492], [7.356, -0.095, 12.343], [7.605, 3.357, 14.571], [0.656, 3.576, 15.437], [7.317, 1.862, 16.281], [5.744, 3.638, 15.763], [1.596, 7.083, 18.016], [9.616, 5.442, 19.599], [8.275, 10.019, 13.246], [9.523, 2.134, 15.508], [4.611, 2.02, 16.193], [6.764, 3.851, 17.902], [6.707, 7.378, 17.974], [9.513, 6.347, 14.698], [5.372, 7.63, 16.01]]}, "run_times": ["melt and quench of 2 cells with the learned potential PET-MAD, 64 runs (166 atoms): 3,548 to 6,232 s each on 4 vCPUs (AMD EPYC, Intel Xeon).", "r²SCAN relaxation, 127 runs (166 atoms): 503 to 9,206 s each on 16 vCPUs (AMD EPYC, Intel Xeon).", "HSE06 single point, 4 runs (166 atoms): 653 to 1,732 s each on 16 vCPUs (AMD EPYC, Intel Xeon)."]}